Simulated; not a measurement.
{"formula": "Cs4La3PaS8", "space_group": "R-3m", "property": "Bader charges", "method": {"name": "r²SCAN+rVV10, with Bader's analysis of the density", "program": "our DFT code", "known_error": "In our tests on over 100 crystals, our DFT code's and VASP's mean charges of an element differed by 0.01 e in the median, and by about 0.3 e at most, in perchlorates, where our DFT code's match a calculation with all the electrons."}, "notes": ["A Bader charge is not an oxidation state: in a salt it's usually smaller, and in an alloy it also counts how the atoms share the space.", "Our own script averages the atoms' charges, and gives any maximum of the density on a bond between two like atoms of a non-metal or metalloid to those atoms.", "Electrons between the atoms, as in an electride, count as an atom's unless the density has a maximum there.", "The values leave out spin–orbit coupling.", "The remaining notes are on the crystal's structure and ground state.", "Few compounds of Pa have been made, so a missing competing phase is likelier than usual.", "A partly filled 5f shell has several states in r²SCAN, and a calculation can end in one that is up to 0.1 eV per atom above the lowest, with another gap and another ranking of the magnetic orders.", "r²SCAN+rVV10 can give a metal moments that are too large, or that the real one lacks, and can choose the wrong order."], "caution": "The crystal's structure or ground state is in some doubt; see the notes after the results.", "values": {"mean_charges_e": {"Cs": 0.76, "La": 1.88, "Pa": 2.17, "S": -1.35}, "mean_basin_volumes_Å3": {"Cs": 37.2, "La": 22.0, "Pa": 21.5, "S": 33.4}}, "structure": {"cell": {"a": 8.507, "c": 24.097}, "sites": [["Cs", "3a", 0, 0, 0], ["Cs", "9e", 0.5, 0, 0], ["La", "9d", 0.5, 0, 0.5], ["Pa", "3b", 0, 0, 0.5], ["S", "6c", 0, 0, 0.2306], ["S", "18h", 0.1599, 0.8401, 0.5626]], "relaxed_in": "r²SCAN+rVV10", "starting_structure": "a calculated one from the Alexandria database"}, "ground_state": {"method": "r²SCAN+rVV10", "program": "our DFT code", "energy_above_hull_meV_per_atom": 19, "magnetic_order": "antiferromagnetic", "kind_of_order_is_decided_in_this_method": false}, "notes_on_the_results": {"notes": ["The remaining notes are on the crystal's structure and ground state.", "The ground state's moments on protactinium are the spins alone, without the orbital moments that spin–orbit coupling brings. The real moments on protactinium, and their order, may be quite different, or they may vanish.", "The magnetic order is undecided, since the lowest states are too close to rank with confidence.", "The ground state's Fermi level lies about 0.3 eV above a gap of about 0.3 eV, with 2 electrons between them for every 32 atoms. r²SCAN puts the filled 5f levels of protactinium too high and the empty ones too low, which can close a gap."]}, "run_times": {"this_property": ["Our DFT code, r²SCAN+rVV10 single point with Bader charges (32 atoms, 256 k-points, spin-polarised): 86 s on 16 vCPUs (AMD EPYC)."]}}